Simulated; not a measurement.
{"material": "amorphous Si₄₈Al₃₂Y₂₀ oxide", "nominal_atomic_percent": {"Al": 11.68, "O": 63.5, "Si": 17.52, "Y": 7.3}, "how_its_cells_were_made": "The learned potential PET-MAD-S 1.6 cooled 6 melts of about 100 atoms (starting temperature 3700 to 4200 K) at 82 to 92 K/ps, with its pressure corrected to DFT's, to 45% of their starting temperature, and then to 300 K in a few ps. VASP, in r²SCAN+rVV10 without spin, then relaxed each glass's atoms and volume at 0 K. Springs kept the hot anions from pairing. So fast a quench leaves more disorder than a real glass has, and the composition may really crystallise or unmix.", "cell": "Number 6 of 6. One cell's values scatter about the glass's.", "atoms_in_the_cell": {"Al": 12, "O": 66, "Si": 18, "Y": 8}, "structure": {"method": "A learned potential's quench, last relaxed in r²SCAN+rVV10 by our DFT code.", "cubic_cell_side_angstrom": 11.108, "positions_angstrom": {"Al": [[3.05, 10.79, 7.21], [7.6, 1.14, 8.93], [7.83, 1.33, 1.66], [7.9, 8.48, 10.51], [0.55, 11.08, 8.63], [6.08, 6.6, 8.74], [2.87, 8.35, 2.02], [0.8, 3.82, 3.71], [5.38, 4.17, 10.67], [1.54, 6.18, 9.17], [1.55, 6.41, 4.46], [7.18, 10.51, 3.71]], "O": [[4.41, 4.68, 0.97], [8.2, 0.21, 7.51], [1.89, 0.43, 6.11], [6.62, 1.11, 0.42], [3.98, 7.3, 1.29], [0.15, 7.17, 8.89], [6.89, 8.1, 9.08], [6.53, 10.63, 5.37], [6.28, 7.24, 4.8], [6.98, 9.62, 0.31], [9.36, 4.2, 9.13], [9.64, 5.13, 6.49], [1.62, 7.51, 3.08], [1.37, 8.94, 1.19], [10.51, 5.72, 0.0], [10.98, 9.51, 3.48], [7.26, 2.75, 8.26], [10.7, 1.18, 7.66], [7.7, 2.99, 2.21], [4.54, 3.33, 9.46], [7.07, 5.23, 8.19], [8.46, 4.45, 4.33], [1.77, 2.89, 7.25], [10.29, 7.55, 1.84], [2.29, 4.88, 4.26], [7.11, 4.06, 10.62], [2.98, 9.06, 7.14], [1.26, 0.72, 2.05], [1.16, 7.52, 5.8], [11.06, 5.42, 4.25], [9.91, 11.07, 5.41], [1.0, 9.54, 9.7], [4.75, 0.18, 7.04], [2.56, 6.45, 7.79], [8.18, 7.0, 0.27], [2.5, 6.06, 10.61], [3.41, 9.92, 2.41], [7.88, 8.95, 3.62], [8.94, 1.57, 9.87], [8.16, 8.6, 6.25], [3.8, 1.51, 2.46], [4.42, 10.59, 10.98], [10.67, 3.09, 0.03], [6.42, 11.02, 9.29], [2.58, 1.89, 0.19], [5.3, 4.94, 5.36], [10.32, 3.15, 2.99], [0.77, 4.47, 9.21], [9.1, 7.01, 4.64], [4.14, 0.04, 4.57], [5.37, 7.08, 7.21], [9.47, 8.96, 9.9], [9.58, 0.99, 1.18], [9.02, 5.29, 2.06], [10.81, 9.62, 7.72], [2.35, 0.4, 8.69], [1.98, 3.29, 2.47], [0.65, 2.54, 4.99], [5.86, 10.94, 2.66], [5.12, 6.03, 10.15], [8.31, 0.59, 3.21], [3.31, 2.47, 5.17], [3.59, 7.06, 5.39], [9.02, 2.38, 6.2], [0.29, 0.77, 10.23], [5.9, 2.08, 5.3]], "Si": [[5.13, 6.51, 5.71], [5.3, 0.6, 5.56], [3.93, 6.09, 0.24], [1.96, 2.02, 5.87], [7.7, 4.06, 9.14], [9.44, 6.44, 1.02], [9.42, 0.87, 6.65], [10.85, 8.69, 9.14], [8.88, 3.88, 2.79], [6.02, 10.82, 10.92], [2.32, 1.89, 1.77], [10.15, 1.54, 10.88], [10.58, 4.4, 10.23], [0.37, 8.46, 2.37], [9.58, 5.5, 4.96], [4.31, 0.0, 2.96], [7.73, 7.94, 4.82], [2.6, 7.59, 6.67]], "Y": [[10.75, 3.45, 7.25], [2.64, 2.65, 9.29], [2.26, 10.71, 11.1], [7.11, 3.61, 6.14], [4.06, 3.7, 3.75], [10.39, 8.97, 5.67], [6.61, 9.65, 7.49], [10.51, 0.74, 3.31]]}}, "density": {"method": "The volume that VASP's r²SCAN+rVV10 gave after the learned potential's quench.", "known_error": "It was 4% from the measured density (root mean square) in 45 oxide glasses and dense films.", "g_per_cm3": 3.15}, "thermal_conductivity": {"method": "Calculated by the harmonic theory of Allen and Feldman, in r²SCAN+rVV10 without spin, by our plane-wave PAW DFT code. That relaxed the cell's atoms again at its volume, to 0.003 eV/Å, and found its force constants by perturbation theory, at 500 eV and Γ. They were interpolated to 4×4×4 wavevectors, with the long-ranged forces of the Born charges. A mode's diffusivity sums its couplings to the others by the heat flux, and we gave that sum's delta function a Gaussian's standard deviation of 1.4 meV, which is four spacings of the lower half of the modes. The modes have Bose–Einstein statistics, and the structure is frozen at every temperature. Anharmonicity, the long free paths of sound waves, any electrons' heat and a film's interfaces are left out.", "known_error": "It usually reads low, and it failed its check on films. For about 55 bulk oxide glasses at room temperature, it gave a median 0.8 of the measured value, and 0.65 to 1.1 for eight in ten. About a quarter of those were measured as diffusivities, which we multiplied by our own heat capacities. For 19 oxide and nitride films the median was 0.8 too, but that range was 0.5 to 1.6, and it predicted the changes between one laboratory's films no better than assuming none. In–Zn and In–Ga–Zn oxides read 0.45 to 0.75, and no oxide of Hf or Zr could be checked. Other temperatures are nearly unchecked, and the cold values can be much lower still, as Si₃N₄'s was at 100 K.", "at_300_k_w_per_m_k": 0.856, "along_x_y_and_z_at_300_k_w_per_m_k": [0.847, 0.967, 0.753], "by_temperature_w_per_m_k": {"100 K": 0.441, "150 K": 0.604, "200 K": 0.716, "250 K": 0.796, "300 K": 0.856, "400 K": 0.935, "500 K": 0.984, "600 K": 1.01}}, "dielectric_response": {"method": "Perturbation theory in r²SCAN+rVV10 by our DFT code, on a shifted 2×2×2 mesh, with the ions' part from the harmonic modes at Γ. One soft mode can dominate that part in a cell.", "known_error": "These weren't themselves checked against measurements. In 356 oxide cells both constants were a median 2% above those of a method in VASP, whose static constant erred by about 25% against measured oxides. That one was 1.6 to 1.8 times too high for five of nine films with much La or Zr, and only 0.4 to 0.6 of the four highest measured constants, those of Nb₂O₅, SrTa₂O₆, LaLuO₃ and a bismuth borate.", "electronic_dielectric_constant": 2.68, "static_dielectric_constant": 7.81, "mean_born_charges_e": {"Al": 2.73, "O": -1.8, "Si": 3.17, "Y": 3.59}}, "run_times": ["r²SCAN+rVV10 relaxation, perturbation theory with a field and Allen–Feldman sums in our DFT code (104 atoms): 491 s on 16 vCPUs (AMD EPYC)."]}